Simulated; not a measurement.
{"formula": "AlH2P3O10", "space_group": "P2_1/c", "property": "elastic stiffness", "method": {"name": "r²SCAN, from the stresses under strains of about 1% with the atoms relaxed, at 0 K", "program": "dft", "known_error": "In our tests of r²SCAN on semiconductors and insulators without moments, the bulk modulus was typically 6% from the measured one (167 crystals), and the shear modulus 4%, mostly too high (57)."}, "notes": ["The constants are the independent ones, in Voigt's notation, with x along a and y in the plane of a and b.", "The first three moduli are a polycrystal's, as Hill's means of Reuss's and Voigt's bounds, and they give the sound speeds and the Debye temperature. The hydrostatic bulk modulus is a single crystal's, in the limit of zero pressure. The minimum conductivity is Cahill's estimate of what vibrations alone would carry in the same solid fully disordered, at high temperature, and isn't the crystal's.", "An elastically stable crystal can still have unstable vibrations.", "The remaining notes are on the crystal's structure and ground state.", "The gap in r²SCAN is typically 20 to 30% too narrow, by our tests."], "structure": {"cell": {"a": 7.256, "b": 8.545, "c": 12.379, "beta": 113.17}, "sites": [["Al", "4e", 0.245, 0.0654, 0.2058], ["H", "4e", 0.2333, 0.1341, 0.4459], ["H", "4e", 0.2595, 0.6805, 0.8908], ["P", "4e", 0.1428, 0.1152, 0.7938], ["P", "4e", 0.2083, 0.6157, 0.4783], ["P", "4e", 0.3567, 0.1105, 0.6384], ["O", "4e", 0.0131, 0.1422, 0.0829], ["O", "4e", 0.0767, 0.5787, 0.7474], ["O", "4e", 0.1983, 0.2145, 0.3108], ["O", "4e", 0.2101, 0.0804, 0.5098], ["O", "4e", 0.2265, 0.0379, 0.7066], ["O", "4e", 0.2635, 0.0327, 0.9153], ["O", "4e", 0.2899, 0.5796, 0.6063], ["O", "4e", 0.3299, 0.7447, 0.9603], ["O", "4e", 0.394, 0.2197, 0.1703], ["O", "4e", 0.459, 0.5121, 0.8315]], "relaxed_in": "r²SCAN", "starting_structure": "a measured one from the Crystallography Open Database"}, "values": {"bulk_modulus_GPa": 42.8, "shear_modulus_GPa": 36.2, "young_modulus_GPa": 84.6, "poisson_ratio": 0.17, "elastically_stable": true, "elastic_constants_GPa": {"C11": 107, "C12": 29.4, "C13": 8.8, "C22": 116, "C23": 16.6, "C33": 84.1, "C44": 35.0, "C55": 28.7, "C66": 43.7, "C15": -13.5, "C25": 0.0, "C35": -16.6, "C46": -7.3}, "density_g_per_cm3": 2.65, "hydrostatic_bulk_modulus_GPa": 39.3, "bulk_modulus_bounds_GPa": [39.3, 46.3], "shear_modulus_bounds_GPa": [34.0, 38.3], "universal_anisotropy_index": 0.82, "bulk_over_shear_modulus": 1.18, "young_moduli_along_x_y_z_GPa": [93.4, 104, 72.0], "linear_compressibilities_along_x_y_z_per_TPa": [8.41, 4.73, 12.3], "longitudinal_sound_speed_km_per_s": 5.86, "transverse_sound_speed_km_per_s": 3.69, "mean_sound_speed_km_per_s": 4.06, "debye_temperature_K": 543, "minimum_lattice_thermal_conductivity_W_per_m_K": 1.5}, "ground_state": {"method": "r²SCAN", "program": "dft", "energy_above_hull_meV_per_atom": 0, "magnetic_order": "none"}, "run_times": {"this_property": ["r²SCAN relaxation in a fixed cell for the elastic constants, 9 runs (64 atoms, 30 k-points): from 38 s (4 steps) to 1.7 min (7 steps) on 16 vCPUs (Intel Xeon), summing to 12 min."]}}